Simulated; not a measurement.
{"material": "amorphous SiO₂/largely crystalline HfO₂ with an oxide layer of Zr, at 10.9×10¹⁴ cations/cm²", "family": "thinner and thicker dipole layers between amorphous silica and largely crystalline hafnia", "design": {"dopant": "Zr", "codopant": null, "share": 50, "cations": 12}, "added_cations_1e14_per_cm2": {"Zr": 10.88}, "method": "Learned potentials made this structure. NEP89 quenched the two films, and PET-MAD relaxed them, and then, with every mass set to 25 u, melted the middle of the stack at 5000 K, held it at 3200 K for 4.5 ps, cooled it to 1400 K in 9 ps and then to 100 K, and relaxed it. r²SCAN at 500 eV (PAW, Γ point, dipole correction) then relaxed it for up to 12 steps, towards 0.12 eV/Å. Atoms tagged 0 stayed where the potentials put them, and those tagged 2 moved as one body. The undoped stacks' and crystalline oxides' values were calculated beforehand in the DFT code, with the same PAW files. A threshold shift is the vacuum step of a blank, which is the same stack with a layer of HfO₂, less this stack's. The blank's layer has as many cations as this one. What HSE06 adds to the blank is taken from a blank with eight. No cell was tested for whether bonds still join the silica to the hafnia.", "check_against_measurements": "At this dose the method failed its check. With La, Al and Y, mean shifts from the blank were 0.37 V off, where predicting no shift gives 0.29, though the three came out in the measured order. From the stack with no layer, which wasn't the check's zero, they were 0.20 V off. The measured values were interpolated or scaled from other doses, and the other elements and quantities are unchecked at this one. No measured shift was compared for Zr.", "limits": "There is no silicon channel, gate metal or fixed charge, and the layer was put at the interface by hand. The potentials have no explicit long-range electrostatics. PET-MAD's energies favour large dipoles more than r²SCAN's do, so it probably exaggerates differences between layers. The slab's free faces can set its gap. The melt's height is fixed by an assumed volume for each oxide, which the added thickness mostly repeats.", "note": "This is one small glass. Its step scatters from glass to glass by 0.6 to 1.2 V, depending on the layer, so only the mean of many is a prediction. A state's shares are as the DFT code divides it among the atoms, and another division would give other shares.", "zero_of_the_shifts": "The blank only adds HfO₂ to HfO₂, which should shift nothing, yet its vacuum step lies 0.41 ± 0.05 V from that of the stack with no layer, for an unknown cause. So the zero of these shifts is unsure by about that much, and those from the blank were mostly more negative than the measured ones. This layer's mean shift is negative from the blank and positive from the stack with no layer, so the calculation doesn't show which way it moves a threshold.", "threshold_shift_of_all_cells_V": {"mean": -0.118, "standard_error": 0.066, "cells": 128, "mean_from_the_stack_with_no_layer": 0.292}, "r2SCAN": {"vacuum_step_hafnia_less_silica_eV": -1.67, "slab_gap_eV": 3.617, "highest_filled_state_shares": {"O": 0.93, "Si": 0.0, "Hf": 0.04, "Zr": 0.03}, "lowest_empty_state_shares": {"O": 0.37, "Si": 0.0, "Hf": 0.1, "Zr": 0.53}, "threshold_shift_V": 0.602, "largest_force_left_eV_per_angstrom": 0.073, "dopants": {"Zr": {"effective_coordination_number": 5.45, "oxygen_bond_angstrom": 2.088, "share_of_its_oxygens_on_Si": 0.24, "share_of_its_oxygens_on_Hf": 0.64}}, "Si_O_Si_bridges": 43, "oxygens_on_one_Si": 10, "O_O_bonds": 0}, "structure_from_the_learned_potentials": {"cell_angstrom": [10.5, 10.5, 30.0], "elements": "O O Si O Si O Si O O O O Si O Si O O Si O O O O O O Si O O O O Si O O O Si Si Si O O Si O O Si O Si O O Si Si O O Si O Si Si O Si Si O O O O O O O O O O O Si O O Si Si Hf O O Hf O Hf Hf O O O O O O Hf O Hf O O O O O Hf Hf O Hf Hf O O Hf Hf O O Hf Hf Hf O O Hf O Hf O O O O O O Hf Hf O O O Hf O Hf O O O O O O O O O O O O Hf O O O Hf Hf Zr O Zr Zr O Zr Zr Zr Zr O O Zr O O O O O O O O O Zr O O O O Zr O Zr O O O O Zr O O", "tags": "111000110001001010101111110011110111101001001100010100001011100110110101222222112212222211212222122111211211212111222212121211211121111121121121111111111111111111111111111111111111", "positions_angstrom": [[7.036, 3.596, 10.377], [3.269, 6.259, 9.53], [9.42, 4.772, 12.047], [10.055, 2.446, 8.9], [4.059, 4.326, 5.95], [10.076, 6.903, 7.741], [2.429, 7.139, 10.6], [0.121, 1.329, 18.716], [9.13, 8.247, 5.863], [6.52, 6.773, 7.704], [8.006, 0.011, 5.795], [4.572, 9.186, 10.449], [5.602, 4.932, 5.884], [1.937, 6.441, 5.642], [1.088, 7.458, 9.714], [5.473, 0.71, 6.532], [6.238, 7.415, 14.054], [7.048, 4.171, 7.936], [7.117, 7.757, 12.714], [9.766, 10.467, 7.648], [9.055, 0.499, 10.179], [5.539, 8.057, 9.823], [4.48, 10.213, 9.225], [4.089, 1.255, 9.158], [5.428, 2.098, 8.821], [9.059, 6.321, 11.955], [3.003, 5.303, 5.104], [2.064, 6.485, 7.267], [8.932, 0.063, 11.739], [5.682, 4.76, 12.486], [1.868, 3.977, 9.312], [4.726, 7.13, 13.634], [3.913, 1.186, 6.376], [8.302, 7.714, 11.569], [6.063, 3.554, 9.106], [4.954, 10.072, 11.744], [2.344, 6.353, 11.977], [9.46, 9.825, 6.158], [4.718, 4.317, 9.618], [7.665, 1.368, 7.989], [1.809, 9.397, 5.899], [7.949, 7.721, 9.943], [6.841, 5.403, 6.881], [6.835, 9.361, 7.908], [9.314, 8.971, 11.836], [0.528, 3.258, 9.928], [6.793, 7.977, 8.763], [0.389, 10.054, 5.374], [3.007, 0.001, 5.666], [5.931, 0.567, 12.538], [3.948, 2.685, 5.657], [3.283, 4.757, 8.988], [1.074, 7.456, 8.102], [0.328, 6.162, 5.337], [9.141, 1.09, 8.664], [9.542, 6.713, 6.215], [2.426, 1.25, 13.046], [3.537, 4.511, 7.43], [3.43, 1.717, 10.535], [5.889, 2.156, 12.215], [10.106, 4.378, 10.66], [3.166, 1.264, 7.822], [1.465, 8.93, 7.462], [10.284, 4.408, 13.423], [3.152, 8.558, 10.824], [2.218, 7.992, 5.137], [3.048, 3.651, 12.331], [6.59, 3.586, 11.932], [8.254, 5.712, 6.101], [1.033, 2.288, 11.116], [6.946, 0.243, 7.038], [2.528, 2.258, 11.769], [9.93, 8.634, 24.459], [2.926, 2.136, 22.89], [8.175, 4.54, 24.886], [8.179, 0.726, 23.371], [9.924, 2.139, 22.887], [4.677, 0.726, 23.374], [4.827, 5.169, 19.562], [9.947, 3.894, 18.875], [2.926, 7.384, 22.874], [1.178, 9.778, 24.891], [7.504, 2.778, 14.865], [8.181, 9.783, 24.892], [9.928, 4.857, 23.071], [6.429, 8.635, 24.463], [6.427, 10.111, 23.082], [1.18, 5.972, 23.354], [1.396, 4.679, 17.021], [9.904, 9.272, 19.195], [4.675, 9.782, 24.896], [6.487, 9.449, 19.325], [9.933, 7.385, 22.871], [2.928, 3.39, 24.472], [6.427, 3.393, 24.467], [8.176, 2.097, 24.843], [2.689, 2.369, 20.809], [9.926, 3.391, 24.469], [9.929, 10.111, 23.075], [8.269, 8.181, 17.563], [3.065, 8.738, 16.952], [6.544, 7.845, 20.811], [4.679, 2.095, 24.847], [4.672, 8.746, 21.01], [4.647, 10.249, 19.618], [1.178, 0.725, 23.369], [0.608, 2.697, 17.251], [8.246, 8.794, 21.072], [1.178, 7.336, 24.83], [8.177, 10.366, 18.76], [1.178, 4.534, 24.887], [9.899, 7.757, 20.805], [1.031, 3.556, 20.979], [7.77, 0.227, 16.875], [6.428, 4.858, 23.066], [8.181, 7.342, 24.825], [6.423, 2.137, 22.887], [2.93, 4.855, 23.073], [2.942, 7.557, 20.774], [8.179, 5.975, 23.352], [1.191, 6.235, 21.179], [4.679, 4.539, 24.888], [8.263, 6.272, 21.022], [2.928, 8.633, 24.462], [1.091, 0.934, 21.156], [4.017, 2.302, 17.835], [1.174, 2.092, 24.844], [4.695, 6.274, 21.239], [8.174, 0.97, 21.305], [4.232, 3.588, 20.603], [6.43, 7.388, 22.873], [1.235, 8.751, 20.886], [10.197, 6.579, 19.004], [5.52, 1.552, 18.997], [2.961, 0.974, 19.241], [8.344, 3.628, 21.004], [4.682, 7.341, 24.825], [0.15, 1.431, 15.45], [6.607, 2.255, 20.661], [2.928, 10.109, 23.078], [9.883, 3.722, 15.919], [4.729, 0.99, 21.267], [4.678, 5.974, 23.352], [1.261, 10.209, 19.418], [8.187, 4.964, 19.403], [4.561, 10.21, 17.34], [3.771, 5.377, 13.09], [3.258, 5.579, 16.451], [3.027, 8.919, 19.1], [1.173, 4.973, 19.492], [10.325, 7.922, 17.398], [6.744, 7.097, 16.924], [1.975, 0.791, 14.866], [2.959, 6.092, 19.232], [6.463, 4.002, 19.557], [6.041, 0.179, 15.973], [1.809, 7.146, 16.78], [2.243, 3.256, 18.801], [7.381, 0.062, 12.13], [6.808, 6.153, 15.02], [5.605, 0.433, 14.098], [8.176, 3.752, 12.508], [2.479, 1.982, 16.461], [2.259, 5.56, 14.635], [4.537, 4.67, 15.085], [6.289, 4.024, 15.834], [1.166, 9.547, 17.396], [6.386, 6.621, 19.134], [2.815, 9.594, 15.197], [6.371, 8.554, 15.309], [9.762, 2.27, 20.599], [9.816, 6.938, 15.741], [9.312, 2.569, 14.197], [4.473, 4.31, 17.65], [8.101, 1.817, 19.151], [5.393, 2.189, 16.346], [9.604, 1.056, 12.844], [0.363, 5.384, 15.25], [7.34, 5.105, 17.276], [4.526, 7.172, 16.947]]}, "structure_after_r2SCAN": {"cell_angstrom": [10.5, 10.5, 30.0], "elements": "O O Si O Si O Si O O O O Si O Si O O Si O O O O O O Si O O O O Si O O O Si Si Si O O Si O O Si O Si O O Si Si O O Si O Si Si O Si Si O O O O O O O O O O O Si O O Si Si Hf O O Hf O Hf Hf O O O O O O Hf O Hf O O O O O Hf Hf O Hf Hf O O Hf Hf O O Hf Hf Hf O O Hf O Hf O O O O O O Hf Hf O O O Hf O Hf O O O O O O O O O O O O Hf O O O Hf Hf Zr O Zr Zr O Zr Zr Zr Zr O O Zr O O O O O O O O O Zr O O O O Zr O Zr O O O O Zr O O", "tags": "111000110001001010101111110011110111101001001100010100001011100110110101222222112212222211212222122111211211212111222212121211211121111121121121111111111111111111111111111111111111", "positions_angstrom": [[7.092, 3.433, 10.321], [3.307, 6.213, 9.54], [9.487, 4.721, 11.974], [10.055, 2.446, 8.9], [4.059, 4.326, 5.95], [10.076, 6.903, 7.741], [2.447, 7.081, 10.604], [0.34, 1.074, 18.515], [9.13, 8.247, 5.863], [6.52, 6.773, 7.704], [8.006, 0.011, 5.795], [4.565, 9.133, 10.409], [5.602, 4.932, 5.884], [1.937, 6.441, 5.642], [1.12, 7.433, 9.714], [5.473, 0.71, 6.532], [6.318, 7.246, 13.956], [7.048, 4.171, 7.936], [7.161, 7.707, 12.637], [9.766, 10.467, 7.648], [9.147, 0.432, 10.137], [5.554, 8.009, 9.826], [4.401, 10.104, 9.145], [4.085, 1.166, 9.14], [5.431, 2.011, 8.844], [9.074, 6.25, 11.91], [3.003, 5.303, 5.104], [2.064, 6.485, 7.267], [9.046, -0.046, 11.674], [5.795, 4.693, 12.377], [1.922, 3.917, 9.3], [4.793, 7.01, 13.555], [3.913, 1.186, 6.376], [8.351, 7.648, 11.509], [6.086, 3.473, 9.077], [5.034, 10.073, 11.622], [2.357, 6.254, 11.957], [9.46, 9.825, 6.158], [4.76, 4.257, 9.6], [7.665, 1.368, 7.989], [1.809, 9.397, 5.899], [7.977, 7.707, 9.9], [6.841, 5.403, 6.881], [6.835, 9.361, 7.908], [9.405, 8.864, 11.784], [0.565, 3.236, 9.897], [6.793, 7.977, 8.763], [0.389, 10.054, 5.374], [3.007, 0.001, 5.666], [6.043, 0.476, 12.467], [3.948, 2.685, 5.657], [3.323, 4.714, 8.991], [1.074, 7.456, 8.102], [0.328, 6.162, 5.337], [9.141, 1.09, 8.664], [9.542, 6.713, 6.215], [2.434, 1.155, 13.001], [3.537, 4.511, 7.43], [3.409, 1.585, 10.515], [5.97, 2.084, 12.264], [10.158, 4.396, 10.568], [3.166, 1.264, 7.822], [1.465, 8.93, 7.462], [10.402, 4.322, 13.288], [3.182, 8.489, 10.876], [2.218, 7.992, 5.137], [3.132, 3.543, 12.253], [6.679, 3.482, 11.877], [8.254, 5.712, 6.101], [1.032, 2.277, 11.112], [6.946, 0.243, 7.038], [2.536, 2.172, 11.733], [10.062, 8.256, 24.165], [3.058, 1.759, 22.596], [8.307, 4.163, 24.591], [8.31, 0.349, 23.076], [10.056, 1.761, 22.593], [4.809, 0.349, 23.079], [4.94, 4.71, 19.349], [10.066, 3.578, 18.61], [3.058, 7.007, 22.579], [1.31, 9.401, 24.597], [7.629, 2.517, 14.731], [8.313, 9.405, 24.597], [10.06, 4.48, 22.777], [6.56, 8.258, 24.169], [6.558, 9.734, 22.787], [1.311, 5.594, 23.059], [1.524, 4.38, 16.855], [10.083, 8.984, 18.952], [4.806, 9.404, 24.602], [6.471, 8.954, 18.933], [10.065, 7.007, 22.577], [3.06, 3.012, 24.177], [6.559, 3.016, 24.172], [8.307, 1.719, 24.548], [2.802, 2.058, 20.537], [10.058, 3.013, 24.175], [10.061, 9.734, 22.781], [8.4, 7.804, 17.474], [3.171, 8.462, 16.632], [6.598, 7.446, 20.512], [4.811, 1.717, 24.553], [4.764, 8.376, 20.757], [4.743, 9.888, 19.356], [1.31, 0.348, 23.075], [0.684, 2.407, 17.01], [8.316, 8.455, 20.586], [1.309, 6.958, 24.535], [8.25, 9.918, 18.716], [1.31, 4.157, 24.593], [10.033, 7.415, 20.506], [1.16, 3.227, 20.694], [7.924, -0.172, 16.802], [6.56, 4.48, 22.771], [8.312, 6.965, 24.53], [6.555, 1.76, 22.592], [3.061, 4.477, 22.779], [3.058, 7.205, 20.477], [8.31, 5.598, 23.057], [1.327, 5.887, 20.889], [4.811, 4.161, 24.593], [8.387, 5.934, 20.751], [3.059, 8.256, 24.167], [1.252, 0.594, 20.906], [4.115, 1.903, 17.533], [1.305, 1.714, 24.55], [4.818, 5.905, 20.964], [8.284, 0.55, 20.996], [4.497, 3.143, 20.472], [6.562, 7.01, 22.578], [1.365, 8.404, 20.627], [10.355, 6.283, 18.739], [5.657, 1.161, 18.707], [3.093, 0.654, 19.009], [8.451, 3.278, 20.735], [4.813, 6.964, 24.53], [0.134, 1.196, 15.358], [6.709, 1.909, 20.368], [3.059, 9.732, 22.783], [10.006, 3.547, 15.717], [4.919, 0.574, 20.992], [4.81, 5.596, 23.058], [1.412, 9.904, 19.169], [8.305, 4.622, 19.121], [4.543, 10.024, 17.047], [3.865, 5.265, 12.982], [3.389, 5.291, 16.34], [3.125, 8.581, 18.822], [1.302, 4.65, 19.2], [10.452, 7.706, 17.146], [6.843, 6.832, 16.784], [1.899, 0.418, 14.688], [3.12, 5.726, 18.943], [6.612, 3.612, 19.219], [6.224, -0.072, 15.865], [1.865, 6.861, 16.61], [2.502, 2.979, 18.596], [7.49, 0.015, 12.017], [6.906, 5.955, 14.856], [5.77, 0.168, 14.003], [8.273, 3.655, 12.429], [2.528, 1.641, 16.217], [2.403, 5.355, 14.528], [4.647, 4.451, 14.916], [6.374, 3.768, 15.664], [1.304, 9.34, 17.095], [6.445, 6.194, 18.899], [2.818, 9.228, 14.871], [6.468, 8.326, 15.249], [9.869, 1.931, 20.316], [9.925, 6.794, 15.475], [9.42, 2.44, 14.044], [4.653, 3.952, 17.404], [8.259, 1.447, 18.901], [5.522, 1.915, 16.109], [9.79, 0.867, 12.785], [0.511, 5.229, 15.107], [7.509, 4.828, 17.044], [4.605, 6.914, 16.732]]}, "run_times": ["melt and quench of 2 cells with the learned potential PET-MAD, 64 runs (180 atoms): 3,702 to 5,894 s each on 4 vCPUs (AMD EPYC, Intel Xeon).", "r²SCAN relaxation, 128 runs (180 atoms): 91 to 1,520 s each on 16 vCPUs (AMD EPYC, Intel Xeon).", "HSE06 single point, 4 runs (180 atoms): 464 to 622 s each on 16 vCPUs (AMD EPYC)."]}